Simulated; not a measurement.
{"material": "amorphous SiO₂/largely crystalline HfO₂ with an oxide layer of Ag, at 10.9×10¹⁴ cations/cm²", "family": "thinner and thicker dipole layers between amorphous silica and largely crystalline hafnia", "design": {"dopant": "Ag", "codopant": null, "share": 50, "cations": 12}, "added_cations_1e14_per_cm2": {"Ag": 10.88}, "method": "Learned potentials made this structure. NEP89 quenched the two films, and PET-MAD relaxed them, and then, with every mass set to 25 u, melted the middle of the stack at 5000 K, held it at 3200 K for 4.5 ps, cooled it to 1400 K in 9 ps and then to 100 K, and relaxed it. r²SCAN at 500 eV (PAW, Γ point, dipole correction) then relaxed it for up to 12 steps, towards 0.12 eV/Å. Atoms tagged 0 stayed where the potentials put them, and those tagged 2 moved as one body. The undoped stacks' and crystalline oxides' values were calculated beforehand in the DFT code, with the same PAW files. A threshold shift is the vacuum step of a blank, which is the same stack with a layer of HfO₂, less this stack's. The blank's layer has as many cations as this one. What HSE06 adds to the blank is taken from a blank with eight. No cell was tested for whether bonds still join the silica to the hafnia.", "check_against_measurements": "At this dose the method failed its check. With La, Al and Y, mean shifts from the blank were 0.37 V off, where predicting no shift gives 0.29, though the three came out in the measured order. From the stack with no layer, which wasn't the check's zero, they were 0.20 V off. The measured values were interpolated or scaled from other doses, and the other elements and quantities are unchecked at this one. No measured shift was compared for Ag.", "limits": "There is no silicon channel, gate metal or fixed charge, and the layer was put at the interface by hand. The potentials have no explicit long-range electrostatics. PET-MAD's energies favour large dipoles more than r²SCAN's do, so it probably exaggerates differences between layers. The slab's free faces can set its gap. The melt's height is fixed by an assumed volume for each oxide, which the added thickness mostly repeats.", "note": "This is one small glass. Its step scatters from glass to glass by 0.6 to 1.2 V, depending on the layer, so only the mean of many is a prediction. A state's shares are as the DFT code divides it among the atoms, and another division would give other shares.", "zero_of_the_shifts": "The blank only adds HfO₂ to HfO₂, which should shift nothing, yet its vacuum step lies 0.41 ± 0.05 V from that of the stack with no layer, for an unknown cause. So the zero of these shifts is unsure by about that much, and those from the blank were mostly more negative than the measured ones.", "threshold_shift_of_all_cells_V": {"mean": -1.134, "standard_error": 0.082, "cells": 111, "mean_from_the_stack_with_no_layer": -0.73}, "r2SCAN": {"vacuum_step_hafnia_less_silica_eV": -0.648, "slab_gap_eV": 1.274, "highest_filled_state_shares": {"O": 0.42, "Si": 0.0, "Hf": 0.01, "Ag": 0.56}, "lowest_empty_state_shares": {"O": 0.33, "Si": 0.0, "Hf": 0.03, "Ag": 0.64}, "threshold_shift_V": -0.877, "largest_force_left_eV_per_angstrom": 0.085, "dopants": {"Ag": {"effective_coordination_number": 2.35, "oxygen_bond_angstrom": 2.217, "share_of_its_oxygens_on_Si": 0.25, "share_of_its_oxygens_on_Hf": 0.81}}, "Si_O_Si_bridges": 44, "oxygens_on_one_Si": 8, "O_O_bonds": 0}, "structure_from_the_learned_potentials": {"cell_angstrom": [10.5, 10.5, 30.0], "elements": "O O Si Si O O O O O Si O O O Si Si Si O O Si O Si O O Si O Si O Si O O O O O O O Si Si O Si O Si Si Si O O O Si Si O Si O O O O Si O O Si O O O O O O Si O O O O O Si O Hf O O O O Hf Hf Hf O O O O O Hf O Hf O Hf O O O O Hf Hf O O Hf O O O Hf Hf Hf O O O O Hf O O Hf O O Hf Hf O O O O O O O O Hf O Hf O O O O Hf O O O Hf Hf O Hf O O Hf O Ag O Ag Ag Ag Ag Ag O Ag Ag O O Ag Ag O Ag Ag O", "tags": "010111000101001111101011001110110110000000100001010000011011101101010011221212221111212121112222121211121222112221121122122111121112122122211212111111111111111111", "positions_angstrom": [[4.548, 9.423, 6.452], [9.818, 3.428, 9.567], [1.286, 8.733, 9.062], [0.67, 2.585, 9.906], [4.283, 1.986, 13.359], [3.323, 0.719, 10.608], [8.358, 1.677, 8.623], [8.595, 7.397, 7.916], [8.01, 4.345, 7.728], [4.394, 6.432, 10.434], [7.079, 8.586, 5.963], [0.78, 1.514, 11.137], [4.397, 6.359, 8.84], [4.321, 5.8, 7.343], [6.366, 5.407, 12.35], [5.644, 8.275, 12.347], [7.067, 8.907, 11.924], [9.825, 2.439, 15.573], [9.296, 5.824, 11.734], [0.946, 1.65, 8.605], [9.374, 7.38, 9.33], [2.76, 8.645, 8.374], [5.883, 1.262, 9.842], [4.227, 3.342, 12.523], [8.089, 6.135, 5.737], [7.242, 4.876, 6.383], [6.057, 6.835, 13.086], [4.338, 1.784, 9.94], [4.803, 9.257, 13.277], [6.336, 0.711, 5.481], [4.73, 7.899, 11.033], [2.905, 5.994, 10.996], [6.229, 2.314, 7.52], [5.459, 4.262, 13.082], [2.741, 4.099, 12.72], [0.662, 1.818, 6.994], [0.393, 9.435, 6.387], [3.767, 2.085, 8.455], [6.037, 2.273, 5.922], [2.039, 2.406, 6.418], [8.977, 3.139, 8.192], [6.831, 1.205, 8.521], [1.886, 0.277, 11.242], [0.237, 0.528, 6.088], [6.647, 10.227, 7.9], [4.456, 2.57, 5.782], [3.451, 2.866, 7.037], [8.684, 8.745, 11.849], [1.895, 8.942, 5.945], [1.882, 4.822, 11.482], [9.952, 2.892, 6.909], [6.951, 3.549, 5.411], [3.434, 4.455, 7.319], [9.718, 8.455, 5.794], [8.378, 7.651, 6.329], [4.383, 3.069, 10.933], [1.736, 3.757, 10.263], [3.227, 8.516, 6.8], [8.992, 8.677, 10.237], [0.342, 5.23, 11.967], [2.074, 10.392, 12.772], [3.613, 6.975, 6.473], [8.112, 1.146, 17.139], [5.675, 5.515, 10.88], [6.135, 9.835, 6.402], [8.984, 6.038, 10.156], [0.512, 7.299, 9.238], [9.215, 7.28, 12.451], [0.296, 9.447, 8.0], [5.799, 5.492, 6.777], [8.358, 2.541, 16.321], [1.354, 9.491, 10.45], [1.394, 0.126, 23.059], [5.228, 8.88, 22.58], [4.069, 7.405, 20.029], [0.025, 0.13, 24.532], [6.465, 7.08, 20.989], [9.231, 1.875, 24.16], [1.393, 7.126, 23.058], [9.231, 8.874, 24.162], [6.157, 5.236, 18.827], [9.788, 7.23, 19.26], [4.438, 10.076, 15.79], [1.716, 8.712, 18.596], [5.274, 7.129, 24.538], [5.634, 8.846, 20.403], [8.085, 0.125, 24.588], [2.42, 8.875, 20.416], [2.505, 1.876, 22.776], [5.07, 5.576, 20.458], [0.345, 10.253, 16.78], [6.181, 2.046, 18.888], [0.026, 7.128, 24.533], [8.085, 3.626, 24.586], [3.978, 8.874, 24.163], [6.642, 7.126, 23.064], [7.142, 2.833, 15.307], [10.478, 5.382, 22.575], [10.47, 1.547, 20.404], [7.753, 1.876, 22.776], [6.268, 3.661, 20.963], [3.826, 3.974, 20.212], [7.602, 0.504, 19.0], [1.393, 3.626, 23.059], [3.602, 0.266, 14.001], [8.085, 7.125, 24.589], [5.274, 0.128, 24.537], [7.754, 5.377, 22.775], [6.504, 0.226, 20.872], [2.185, 3.419, 19.023], [7.756, 8.875, 22.776], [5.274, 3.628, 24.538], [3.977, 5.375, 24.164], [9.462, 10.254, 19.373], [1.014, 3.396, 20.778], [3.978, 1.874, 24.165], [0.919, 1.677, 16.548], [8.925, 4.794, 20.151], [10.479, 8.88, 22.576], [5.227, 5.38, 22.581], [6.635, 9.213, 18.677], [0.025, 3.627, 24.531], [2.833, 3.627, 24.586], [2.192, 1.057, 15.185], [1.302, 0.055, 20.934], [4.909, 1.989, 20.416], [3.382, 1.768, 19.179], [6.643, 0.125, 23.065], [1.447, 7.182, 21.023], [8.583, 2.067, 19.992], [0.688, 1.976, 18.6], [2.833, 0.125, 24.587], [7.555, 3.776, 19.33], [10.478, 1.881, 22.574], [2.507, 8.876, 22.772], [4.034, 10.074, 20.352], [9.23, 5.376, 24.161], [6.642, 3.626, 23.064], [5.227, 1.881, 22.58], [0.118, 5.776, 20.282], [9.662, 7.742, 16.514], [2.832, 7.126, 24.586], [10.265, 8.839, 18.196], [2.506, 5.376, 22.774], [3.867, 0.432, 17.653], [4.449, 5.999, 16.139], [2.89, 4.577, 15.38], [4.623, 7.992, 15.772], [6.478, 7.158, 17.78], [5.895, 4.504, 15.819], [9.773, 8.851, 14.662], [8.417, 3.77, 17.415], [2.144, 9.031, 16.194], [5.893, 1.146, 15.765], [7.968, 5.018, 12.311], [1.426, 5.308, 18.848], [10.238, 1.138, 13.684], [0.919, 6.514, 15.858], [2.133, 3.282, 16.962], [8.93, 5.819, 17.044], [2.98, 6.462, 17.746], [9.428, 9.826, 12.737]]}, "structure_after_r2SCAN": {"cell_angstrom": [10.5, 10.5, 30.0], "elements": "O O Si Si O O O O O Si O O O Si Si Si O O Si O Si O O Si O Si O Si O O O O O O O Si Si O Si O Si Si Si O O O Si Si O Si O O O O Si O O Si O O O O O O Si O O O O O Si O Hf O O O O Hf Hf Hf O O O O O Hf O Hf O Hf O O O O Hf Hf O O Hf O O O Hf Hf Hf O O O O Hf O O Hf O O Hf Hf O O O O O O O O Hf O Hf O O O O Hf O O O Hf Hf O Hf O O Hf O Ag O Ag Ag Ag Ag Ag O Ag Ag O O Ag Ag O Ag Ag O", "tags": "010111000101001111101011001110110110000000100001010000011011101101010011221212221111212121112222121211121222112221121122122111121112122122211212111111111111111111", "positions_angstrom": [[4.548, 9.423, 6.452], [9.819, 3.417, 9.568], [1.286, 8.733, 9.062], [0.678, 2.578, 9.907], [4.287, 1.948, 13.378], [3.322, 0.697, 10.598], [8.358, 1.677, 8.623], [8.595, 7.397, 7.916], [8.01, 4.345, 7.728], [4.41, 6.412, 10.434], [7.079, 8.586, 5.963], [0.799, 1.517, 11.138], [4.397, 6.359, 8.84], [4.321, 5.8, 7.343], [6.38, 5.35, 12.318], [5.678, 8.23, 12.366], [7.104, 8.904, 12.006], [9.969, 2.276, 15.757], [9.308, 5.769, 11.712], [0.946, 1.65, 8.605], [9.373, 7.37, 9.337], [2.76, 8.645, 8.374], [5.882, 1.246, 9.836], [4.214, 3.302, 12.528], [8.089, 6.135, 5.737], [7.242, 4.876, 6.383], [6.101, 6.778, 13.062], [4.336, 1.766, 9.939], [4.819, 9.181, 13.312], [6.336, 0.711, 5.481], [4.782, 7.869, 11.038], [2.922, 5.983, 10.99], [6.229, 2.314, 7.52], [5.475, 4.212, 13.066], [2.745, 4.05, 12.67], [0.662, 1.818, 6.994], [0.393, 9.435, 6.387], [3.767, 2.085, 8.455], [6.037, 2.273, 5.922], [2.039, 2.406, 6.418], [8.977, 3.139, 8.192], [6.831, 1.205, 8.521], [1.887, 0.277, 11.26], [0.237, 0.528, 6.088], [6.647, 10.227, 7.9], [4.456, 2.57, 5.782], [3.451, 2.866, 7.037], [8.712, 8.69, 11.897], [1.895, 8.942, 5.945], [1.905, 4.79, 11.456], [9.952, 2.892, 6.909], [6.951, 3.549, 5.411], [3.434, 4.455, 7.319], [9.718, 8.455, 5.794], [8.378, 7.651, 6.329], [4.404, 3.035, 10.939], [1.753, 3.754, 10.212], [3.227, 8.516, 6.8], [8.994, 8.649, 10.277], [0.354, 5.191, 11.922], [2.115, 10.383, 12.787], [3.613, 6.975, 6.473], [8.225, 0.97, 17.303], [5.685, 5.474, 10.856], [6.135, 9.835, 6.402], [8.976, 6.021, 10.143], [0.512, 7.299, 9.238], [9.213, 7.21, 12.459], [0.296, 9.447, 8.0], [5.799, 5.492, 6.777], [8.473, 2.337, 16.462], [1.352, 9.489, 10.456], [1.518, 0.018, 23.235], [5.353, 8.772, 22.756], [4.206, 7.29, 20.241], [0.15, 0.022, 24.708], [6.589, 6.963, 21.158], [9.356, 1.768, 24.335], [1.518, 7.018, 23.234], [9.356, 8.766, 24.338], [6.276, 5.115, 19.008], [9.959, 7.107, 19.389], [4.501, 9.936, 15.811], [1.837, 8.654, 18.796], [5.398, 7.021, 24.714], [5.774, 8.738, 20.596], [8.21, 0.018, 24.764], [2.533, 8.811, 20.63], [2.63, 1.768, 22.952], [5.22, 5.434, 20.656], [0.472, 10.137, 16.919], [6.329, 1.916, 19.061], [0.151, 7.021, 24.709], [8.21, 3.519, 24.762], [4.103, 8.767, 24.339], [6.767, 7.018, 23.24], [7.378, 2.479, 15.28], [10.603, 5.274, 22.751], [10.598, 1.45, 20.568], [7.878, 1.768, 22.952], [6.419, 3.551, 21.125], [3.959, 3.828, 20.431], [7.743, 0.374, 19.189], [1.518, 3.518, 23.234], [3.63, 0.22, 14.01], [8.21, 7.017, 24.765], [5.399, 0.02, 24.713], [7.879, 5.269, 22.951], [6.65, 0.111, 21.047], [2.339, 3.308, 19.226], [7.881, 8.768, 22.952], [5.399, 3.52, 24.714], [4.102, 5.268, 24.34], [9.609, 10.139, 19.535], [1.151, 3.293, 20.939], [4.103, 1.767, 24.341], [1.088, 1.534, 16.704], [9.105, 4.66, 20.199], [10.604, 8.772, 22.752], [5.352, 5.273, 22.757], [6.773, 9.087, 18.861], [0.15, 3.52, 24.707], [2.958, 3.519, 24.762], [2.35, 0.914, 15.352], [1.432, -0.033, 21.111], [5.052, 1.849, 20.574], [3.581, 1.668, 19.247], [6.768, 0.017, 23.241], [1.591, 7.08, 21.187], [8.724, 1.958, 20.138], [0.871, 1.849, 18.765], [2.958, 0.018, 24.763], [7.671, 3.658, 19.466], [10.603, 1.773, 22.75], [2.632, 8.768, 22.948], [4.175, 9.976, 20.528], [9.354, 5.268, 24.336], [6.767, 3.519, 23.24], [5.352, 1.774, 22.756], [0.275, 5.666, 20.432], [9.92, 7.556, 16.638], [2.957, 7.018, 24.762], [10.396, 8.719, 18.335], [2.63, 5.268, 22.95], [4.037, 0.376, 17.679], [5.113, 5.935, 16.177], [3.586, 4.627, 16.482], [4.764, 7.9, 15.855], [6.535, 7.057, 17.914], [6.273, 4.288, 15.586], [9.921, 8.657, 14.754], [8.413, 3.623, 17.481], [2.22, 8.846, 16.273], [6.129, 0.789, 15.676], [7.98, 4.949, 12.28], [1.593, 5.203, 18.978], [9.682, 0.927, 14.017], [1.19, 6.08, 16.766], [2.265, 3.214, 17.123], [8.948, 5.689, 17.075], [3.413, 6.845, 18.145], [9.519, 9.721, 12.803]]}, "run_times": ["melt and quench of 2 cells with the learned potential PET-MAD, 64 runs (162 atoms): 2,714 to 6,648 s each on 4 vCPUs (AMD EPYC, Intel Xeon).", "r²SCAN relaxation, 126 runs (162 atoms): 126 to 1,139 s each on 16 vCPUs (AMD EPYC, Intel Xeon).", "HSE06 single point, 3 runs (162 atoms): 479 to 527 s each on 16 vCPUs (AMD EPYC)."]}